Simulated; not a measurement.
{"formula": "PbTe", "space_group": "Fm-3m", "property": "surface energy and band edges", "of": {"face": "(2 1 0)", "termination": "PbTe, with PbTe at 1.45 Å beneath it as cut"}, "method": {"name": "r²SCAN+rVV10 on a slab, with HSE06 for the band edges that are marked so", "program": "dft", "known_error": "In our tests on ten faces, ionisation energies were on average 0.4 eV off in HSE06 and 0.8 in r²SCAN, and up to 1.1 and 1.7 too low (MgO), and seven faces' affinities 0.3 and 0.4 eV off on average, and up to 0.9 and 1.2; the surface energy is untested."}, "notes": ["The cut breaks 12.7 Pb–Te (3.25 Å) bonds per nm², for the two new faces together.", "The slab is bare and stoichiometric. A learned potential (PET-OMat) chose its cut and starting positions, from which r²SCAN+rVV10 relaxed it, with its middle held. A reconstruction may have been missed.", "The remaining notes are on the crystal's structure and ground state.", "The ground state's two gaps alone don't show whether spin–orbit coupling has inverted the bands.", "Without spin–orbit coupling, the gap in r²SCAN+rVV10 of a compound of Pb, Bi or Po can be far wider than the real one, as it is in PbTe and Bi₂Te₃.", "With spin–orbit coupling a gap in r²SCAN+rVV10 is usually too narrow, unless the bands are inverted, so it needn't be nearer the real one than the gap without."], "caution": "Some of these results are doubtful; see the notes after them.", "values": {"surface_energy_J_per_m2": 0.44, "ionisation_energy_eV": 4.76, "electron_affinity_eV": 3.75, "ionisation_energy_hse06_eV": 4.83, "electron_affinity_hse06_eV": 3.69, "gap_at_face_eV": 1.02, "tensile_surface_stress_averaged_over_directions_N_per_m": 0.2, "outer_atoms_move_out_from_slab_middle_A": {"Te": 0.01, "Pb": -0.24}}, "measured": ["The measured electron affinity is 4.6 ± 0.3 eV, by photoemission (Spicer and Lapeyre, Physical Review, 1965).", "A measured value depends on the face, and on how clean and flat the surface was.", "Measured on PbTe (cubic, Fm-3m): electron affinity 4.6 eV (298 K).", "Measured on PbTe (Fm-3m): electron affinity 4.7 eV.", "Measured on PbTe (Fm-3m): electron affinity 4.6 eV.", "Measured on PbTe (Fm-3m): ionisation energy 5 eV (sum of gap and electron affinity).", "Measured on PbTe (Fm-3m): ionisation energy 4.9 eV (photoemission threshold)."], "structure": {"cell": {"a": 6.491}, "sites": [["Pb", "4a", 0, 0, 0], ["Te", "4b", 0.5, 0.5, 0.5]], "relaxed_in": "r²SCAN+rVV10", "starting_structure": "a calculated one from the Materials Project", "slab": {"atoms": 30, "thickness_A": 21.8, "surface_cell": {"a": 6.49, "b": 7.95, "gamma": 114.1}}}, "ground_state": {"method": "r²SCAN+rVV10", "program": "dft", "energy_above_hull_meV_per_atom": 0, "magnetic_order": "none"}, "notes_on_the_results": {"notes": ["The final run, on a finer mesh than the relaxation's, leaves forces of up to 0.13 eV/Å, so the moves are rough.", "The values leave out spin–orbit coupling, which takes the crystal's gap from 1.02 to 0.09 eV, and can move both band edges. If it inverts the bands, the real face may have states that cross the gap.", "Another cut of this face gives 0.46 J/m².", "The remaining notes are on the crystal's structure and ground state.", "The crystal's relaxation moved far from the starting structure.", "The crystal's relaxation began in space group Pnma with 8 atoms in the primitive cell, and ended within 0.03 Å of the higher symmetry of space group Fm-3m."]}, "run_times": {"this_property": ["The learned potential PET-OMat, first guess at the structure, which DFT may not use (2 atoms): 11 s on 4 vCPUs (AMD EPYC).", "The learned potential PET-OMat, screening and relaxations of candidate slabs, 3 runs (at most 128 atoms): from 19 s (1 face) to 57 s (8 faces) on 16 vCPUs, summing to 1.9 min.", "r²SCAN+rVV10 relaxation in a fixed cell, 2 runs (16 k-points, cell with vacuum, 4 steps): 13 s (10 atoms) and 19 s (14 atoms) on 4 vCPUs (AMD EPYC).", "r²SCAN+rVV10 relaxation in a fixed cell, 8 runs (cell with vacuum): from 16 s (16 atoms, 12 k-points, 5 steps) to 64 s (60 atoms, 6 k-points, 4 steps) on 16 vCPUs, summing to 4.0 min.", "r²SCAN+rVV10 single point, 12 runs: from 5 s (2 atoms, 200 k-points) to 24 s (22 atoms, 4 k-points, cell with vacuum) on 4 vCPUs (AMD EPYC), summing to 2.8 min.", "r²SCAN+rVV10 single point, 7 runs (cell with vacuum): from 12 s (24 atoms, 15 k-points) to 56 s (60 atoms, 8 k-points) on 16 vCPUs (AMD EPYC), summing to 2.7 min.", "r²SCAN+rVV10 single point with band energies, 5 runs (cell with vacuum): from 10 s (14 atoms, 25 k-points, bands at 17 k-points) to 1.7 min (60 atoms, 8 k-points, bands at 14 k-points) on 16 vCPUs (AMD EPYC), summing to 3.4 min.", "r²SCAN+rVV10 single point with band energies, 2 runs (2 atoms, bands at 1 k-point): 4 s (5×5×5 k-mesh) and 5 s (6×6×6 k-mesh) on 4 vCPUs (AMD EPYC).", "HSE06 single point with band energies (2 atoms, 6×6×6 k-mesh, bands at 1 k-point): 5 s on 16 vCPUs (Intel Xeon).", "HSE06 single point, 4 runs (cell with vacuum): from 30 s (10 atoms, 9 k-points) to 6.3 min (22 atoms, 4 k-points) on 16 vCPUs (AMD EPYC), summing to 13 min.", "HSE06 single point (44 atoms, 2 k-points, cell with vacuum): 9.6 min on 32 vCPUs (AMD EPYC).", "Together these used 12 vCPU-hours.", "These runs were for 5 cuts of its faces together."]}}